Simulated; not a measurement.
{"formula": "PbHf(AsO4)2", "space_group": "C2/m", "property": "spin–orbit splittings at the band edges", "method": {"name": "r²SCAN with spin–orbit coupling", "program": "dft", "known_error": "In our tests on 11 semiconductors with no atom heavier than tellurium, r²SCAN's split-off energies were typically 5% under the measured ones (in Carrier and Wei, arXiv:cond-mat/0403409), while its gaps are usually too narrow, and its spin splittings have had only one test against measurement (Sakano et al., arXiv:1205.3005)."}, "notes": ["The bands, and so the gap, were made self-consistent with spin–orbit coupling, with no atom moved.", "The crystal has an inversion, which with time reversal keeps every level twofold, so no band's spins are split.", "Coordinates of k are in the reciprocal axes of the conventional cell.", "The remaining notes are on the crystal's structure and ground state.", "The gap in r²SCAN is typically 20 to 30% too narrow, by our tests.", "With spin–orbit coupling a gap in r²SCAN is usually too narrow, so it needn't be nearer the real one than the gap without."], "values": {"r²SCAN_gap_without_the_coupling_eV": 4.32, "r²SCAN_gap_with_the_coupling_eV": 4.1, "valence_top_at": "near k = (0.5, 0.5, −0.5)", "conduction_bottom_at": "zone-boundary point k = (1, 0, −0.5)", "valence_spin_splitting_meV": 0, "valence_spin_splitting_coefficient_α_eV_Å": 0, "conduction_spin_splitting_meV": 0, "conduction_spin_splitting_coefficient_α_eV_Å": 0}, "structure": {"cell": {"a": 8.506, "b": 5.596, "c": 7.599, "beta": 91.73}, "sites": [["Pb", "2a", 0, 0, 0], ["Hf", "2c", 0, 0, 0.5], ["As", "4i", 0.3637, 0, 0.7274], ["O", "4i", 0.2342, 0, 0.5564], ["O", "4i", 0.2933, 0, 0.9277], ["O", "8j", 0.0224, 0.2519, 0.2986]], "relaxed_in": "r²SCAN", "starting_structure": "a calculated one, made by putting other elements into a structure from the Materials Project or the Crystallography Open Database and relaxing it with the learned potential PET-OMat"}, "ground_state": {"method": "r²SCAN", "program": "dft", "energy_above_hull_meV_per_atom": 8, "magnetic_order": "none"}, "notes_on_the_results": {"notes": ["Without the coupling, neither edge is a threefold level that lies clear of the other bands, so no split-off energy is given."]}, "run_times": {"this_property": ["r²SCAN+SOC single point with band energies (12 atoms, 48 k-points, with a search for the band edges over many further k-points): 21 s on 16 vCPUs (Intel Xeon)."]}}